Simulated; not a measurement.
{"formula": "C7H9ClN4O", "space_group": "P-1", "property": "Bader charges", "method": {"name": "r²SCAN+rVV10, with Bader's analysis of the density", "program": "our DFT code", "known_error": "In our tests on over 100 crystals, our DFT code's and VASP's mean charges of an element differed by 0.01 e in the median, and by about 0.3 e at most, in perchlorates, where our DFT code's match a calculation with all the electrons."}, "notes": ["Sites are numbered by element in the order of the structure's list, and are given only where an element's atoms differ by 0.05 e or more.", "A Bader charge is not an oxidation state: in a salt it's usually smaller, and in an alloy it also counts how the atoms share the space.", "Our own script averages the atoms' charges, and gives any maximum of the density on a bond between two like atoms of a non-metal or metalloid to those atoms.", "The remaining notes are on the crystal's structure and ground state.", "In a crystal of molecules, the gap in r²SCAN+rVV10 was typically 35 to 45% narrower than by G₀W₀ in our tests."], "structure": {"cell": {"a": 4.674, "b": 8.167, "c": 11.425, "alpha": 104.48, "beta": 94.71, "gamma": 103.41}, "sites": [["C", "2i", 0.0389, 0.159, 0.2895], ["C", "2i", 0.0998, 0.013, 0.3356], ["C", "2i", 0.1189, 0.1784, 0.1765], ["C", "2i", 0.0984, 0.5978, 0.8154], ["C", "2i", 0.1059, 0.7249, 0.6516], ["C", "2i", 0.192, 0.471, 0.8723], ["C", "2i", 0.3779, 0.9516, 0.1595], ["H", "2i", -0.0014, 0.3865, 0.8941], ["H", "2i", 0.1082, 0.0876, 0.6727], ["H", "2i", 0.178, 0.7219, 0.5632], ["H", "2i", 0.196, 0.0633, 0.4323], ["H", "2i", 0.286, 0.5172, 0.6614], ["H", "2i", 0.3382, 0.0926, 0.033], ["H", "2i", 0.3338, 0.545, 0.959], ["H", "2i", 0.312, 0.3921, 0.8145], ["H", "2i", 0.3793, 0.8413, 0.2989], ["O", "2i", 0.4633, 0.131, 0.8988], ["N", "2i", 0.0507, 0.2975, 0.1254], ["N", "2i", 0.1755, 0.6069, 0.7057], ["N", "2i", 0.2742, 0.0734, 0.1142], ["N", "2i", 0.3082, 0.9348, 0.2676], ["Cl", "2i", 0.4896, 0.6685, 0.4006]], "relaxed_in": "r²SCAN+rVV10", "starting_structure": "a measured one from the Crystallography Open Database"}, "values": {"mean_charges_e": {"C": 0.74, "H": 0.24, "O": -1.26, "N": -1.33, "Cl": -0.77}, "charges_of_unlike_sites_e": {"C1": 0.06, "C2": 0.37, "C3": 1.1, "C4": 1.19, "C5": 0.48, "C6": -0.02, "C7": 2.01, "H1": 0.08, "H2": 0.08, "H3": 0.18, "H4": 0.1, "H5": 0.52, "H6": 0.54, "H7": 0.08, "H8": 0.08, "H9": 0.49, "N1": -1.29, "N2": -1.37, "N3": -1.36, "N4": -1.31}, "mean_basin_volumes_Å3": {"C": 7.6, "H": 4.7, "O": 17.0, "N": 13.8, "Cl": 34.8}}, "ground_state": {"method": "r²SCAN+rVV10", "program": "our DFT code", "energy_above_hull_meV_per_atom": 141, "magnetic_order": "none"}, "notes_on_the_results": {"notes": ["The remaining notes are on the crystal's structure and ground state.", "Its volume ends 7% smaller than in the measured structure from which it began. The calculation leaves out thermal and zero-point expansion."]}, "run_times": {"this_property": ["Our DFT code, r²SCAN+rVV10 single point with Bader charges (44 atoms, 120 k-points): 29 s on 16 vCPUs (AMD EPYC)."]}}